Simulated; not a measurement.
{"title": "Si dissolved in W", "series": ["Guests in W, on the host's site", "Si in elemental metals, on the host's site"], "method": "Plane-wave PAW DFT in our DFT code, in a neutral periodic cell of the ideal crystal, of fixed size, at 0 K, with no zero-point energy or spin–orbit coupling. The learned potential PET-OMat-S 1.0 proposed starting structures, and gives none of the values. r²SCAN relaxed them with quicker settings: a 2×2×2 k-mesh, a smearing of 0.2 eV, coarser grids, larger cores for a host's late metals, and plane waves that fade out around 390 eV. r²SCAN's energies are single points at those structures, on a 5×5×5 mesh (interpolated from a coarser one) with that cutoff at 390 eV and a search for lower electronic and magnetic states, and are extrapolated from a smearing of 0.1 eV to none. PBEsol, RPBE and optB86b-vdW gave single points on the coarse mesh, with spin only where r²SCAN has moments and with those structures stretched to each one's own lattice, and take r²SCAN's correction for the mesh.", "definitions": "A solution energy is that of putting one guest atom in the crystal, and is positive where that costs energy. The guest comes from diamond-cubic Si. A removed host atom joins the host. A relaxation volume is by how much the defect would swell a free crystal, from the cell's pressure. The strain energy is roughly what that swelling would take off the solution energy, and hasn't been taken off. A route's highest saddle includes the making of any vacancy, and so is its activation energy in equilibrium, along its easiest direction. Routes and sites that aren't listed aren't compared, and may be lower.", "known_errors": "These solution energies haven't been checked against measurements. In metals, solutes' activation energies by vacancies were on average 6% off the measured ones, and their differences 74%. That misses our mark for the differences. In tests, a final mesh 1.6 times as dense moved 9 solution energies by 0.03 eV on average (0.9% of their size, and 0.06 eV at most). Cells of twice the size moved 15 solution energies by 0.05 eV on average (1.4% of their size, and 0.19 eV at most). VASP in our DFT code's place moved 9 solution energies by 0.01 eV on average (0.3% of their size, and 0.03 eV at most).", "host": {"name": "W", "structure": "body-centred cubic", "space_group": "Im-3m (229)", "r²SCAN lattice constants, Å": [3.169, 3.169, 3.169], "r²SCAN bulk modulus, GPa": 319, "supercell": "108 sites, at least 13.44 Å from their images"}, "sites": {"on the W site": {"solution energy, eV": {"r²SCAN": 0.43, "PBEsol": 0.21, "RPBE": 0.44, "optB86b-vdW": 0.43}, "agreement": "r²SCAN, PBEsol, RPBE and optB86b-vdW put it from 0.21 to 0.44 eV, a spread of 53% of r²SCAN's value.", "in r²SCAN": {"guest's nearest atoms' distances, Å": {"W": [2.75, 2.75, 2.75, 2.75, 2.75, 2.75, 2.75, 2.75, 3.14, 3.14, 3.14, 3.14, 3.14, 3.14]}, "guest's Bader charge, e": -0.4, "guest's Bader volume, Å³": 14.8, "guest's moment, μB": 0.0, "relaxation volume, Å³": -3.3, "those distances in the perfect crystal, Å": {"W": [2.74, 2.74, 2.74, 2.74, 2.74, 2.74, 2.74, 2.74, 3.17, 3.17, 3.17, 3.17, 3.17, 3.17]}, "guest's distance from the site, Å": 0.0, "largest move of a host atom, Å": 0.03, "strain energy of the fixed cell, eV": 0.01, "atoms around the guest (x y z from it, Å)": "W -1.59 -1.59 -1.59; W 1.59 -1.59 1.59; W 1.59 -1.59 -1.59; W -1.59 -1.59 1.59; W -1.59 1.59 -1.59; W 1.59 1.59 1.59; W -1.59 1.59 1.59; W 1.59 1.59 -1.59; W 0.00 -3.14 0.00; W 0.00 0.00 3.14; W 0.00 0.00 -3.14; W 0.00 3.14 0.00; W 3.14 0.00 0.00; W -3.14 0.00 0.00"}}}, "compared": {"each route's highest saddle over the guest on its lowest site, eV": {"by vacancies": {"r²SCAN": 5.23, "PBEsol": 4.98, "RPBE": 4.69, "optB86b-vdW": 4.81}}}, "run_times": ["r²SCAN relaxation of the perfect supercell, in our DFT code (108 atoms): 88 s on 16 vCPUs (AMD EPYC).", "r²SCAN single points at the full cutoff, on the fine mesh with a search for lower electronic states, and on the coarse mesh, in our DFT code, 2 runs (108 atoms): 677 to 1,265 s each on 16 vCPUs (AMD EPYC).", "single points in PBEsol, RPBE, optB86b-vdW, in our DFT code, 2 runs (108 atoms): 205 to 211 s each on 8 vCPUs (AMD EPYC).", "relaxations of a reference crystal or molecule in each functional, in our DFT code, 4 runs (1 to 8 atoms): 4 to 12 s each on 8 vCPUs (AMD EPYC).", "a search for single sites' forms with the learned potential PET-OMat-S 1.0, which only proposes structures (108 atoms): 46 s on 4 vCPUs (AMD EPYC).", "r²SCAN relaxations of one site, in our DFT code (108 atoms): 122 s on 8 vCPUs (AMD EPYC)."]}